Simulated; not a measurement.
{"formula": "NaPtF6", "space_group": "R-3", "property": "electric field gradients and quadrupole couplings", "method": {"name": "r²SCAN", "program": "dft", "known_error": "In our tests on 74 crystals, none a known magnet or with a U, 83 quadrupole couplings lay typically 10% from the measured ones, but small ones can be far off, and in four salts with nearly degenerate d orbitals Fe's Mössbauer splittings were mostly 1.6 to 3 times too large."}, "notes": ["The gradients are for atoms at rest. Vzz is the tensor's principal value of largest size. A coupling is the size of eQVzz/h, for the isotope's tabulated quadrupole moment Q (Stone, IAEA, INDC(NDS)-0833, 2021).", "Spin–orbit coupling is left out, which can move the gradients at and beside Pt. In our tests it moved some heavy elements' by next to nothing, and Bi's in Bi₂Se₃ by over half.", "The gradients are those of the magnetic state, whose order, uneven filling of the orbitals or slight distortion can give a site a gradient or an asymmetry that the structure's symmetry forbids. Where it makes a site's atoms differ, the largest is given. An NQR line leaves out the hyperfine field of that order, which would split it.", "The remaining notes are on the crystal's structure and ground state.", "The ground state's two gaps alone don't show whether spin–orbit coupling has inverted the bands.", "Without a U, r²SCAN can turn an insulating oxide or halide with moments into a metal.", "The magnetic orders were compared without spin–orbit coupling, which is strong on Pt, and can change which is lowest.", "r²SCAN can give a metal moments that are too large, or that the real one lacks, and can choose the wrong order."], "caution": "Some of these results are doubtful; see the notes after them.", "structure": {"cell": {"a": 5.179, "c": 14.702}, "sites": [["Na", "3a", 0, 0, 0], ["Pt", "3b", 0, 0, 0.5], ["F", "18f", -0.0067, 0.293, 0.5757]], "relaxed_in": "r²SCAN", "starting_structure": "a calculated one, made by putting other elements into a structure from the Materials Project or the Crystallography Open Database and relaxing it with the learned potential PET-OMat"}, "values": {"sites": {"Na": {"Vzz_1e21_V_per_m2": -0.21, "asymmetry": 0.0, "Vzz_axis": "along c", "isotope": "23Na", "quadrupole_coupling_size_MHz": 0.527, "highest_NQR_line_MHz": 0.263}, "Pt": {"Vzz_1e21_V_per_m2": null}, "F": {"Vzz_1e21_V_per_m2": 21.9, "asymmetry": 0.28}}}, "ground_state": {"method": "r²SCAN", "program": "dft", "energy_above_hull_meV_per_atom": 0, "magnetic_order": "ferromagnetic", "kind_of_order_is_decided_in_this_method": false}, "notes_on_the_results": {"notes": ["In 10²¹ V/m², Vzz comes out as +38.3 (asymmetry 0.00) at Pt. That isn't given as a value, since it's what is left of large parts that cancel, on which our codes have disagreed.", "At F, a coarser mesh of k-points may change the gradient by up to a quarter, or by 0.04 × 10²¹ V/m² where it is small.", "The remaining notes are on the crystal's structure and ground state.", "The magnetic order is undecided, since the lowest states are too close to rank with confidence.", "The Pt ions lie on a symmetry axis and, by a rough count from the net moment, may have their d level partly filled. Uniform strains that split it led to no clearly lower state, but no run started from a Jahn–Teller distortion that alternates from ion to ion. So r²SCAN could have missed a gap that needs such a distortion, or an order of the orbitals or charges.", "Spin–orbit coupling takes the ground state's largest spin moment from 0.39 to 0.21 μB."]}, "run_times": {"this_property": ["r²SCAN single point with electric field gradients, 2 runs (8 atoms, spin-polarised): 28 s (3,584 k-points) and 47 s (12×12×12 k-mesh) on 16 vCPUs."]}}